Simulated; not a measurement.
{"formula": "AgPdP2O7", "space_group": "C2", "property": "band gap", "method": {"name": "HSE06, without phonons or spin–orbit coupling", "program": "dft", "known_error": "In our one test on a magnet of a 4d or 5d metal HSE06's gap was about 2 eV wider than the measured one, and in 44 magnetic insulators of 3d metals it missed by 0.7 eV on average."}, "notes": ["Whether the gap is direct is judged in the zone of the magnetic cell, which is twice as large as the crystal's primitive cell and folds its bands.", "The remaining notes are on the crystal's structure and ground state.", "r²SCAN can choose the wrong magnetic order, or give one to a crystal that really has none."], "caution": "Some of these results are doubtful; see the notes after them.", "values": {"band_gap_eV": 0.86, "gap_type": "indirect", "least_direct_gap_eV": 0.91}, "structure": {"cell": {"a": 6.896, "b": 8.82, "c": 4.496, "beta": 104.25}, "sites": [["Ag", "2a", 0, 0, 0], ["Pd", "2a", 0, 0.3873, 0], ["P", "4c", 0.2039, 0.7105, 0.4167], ["O", "2b", 0, 0.7585, 0.5], ["O", "4c", 0.1361, 0.2023, 0.2756], ["O", "4c", 0.1861, 0.5582, 0.2613], ["O", "4c", 0.2418, 0.8448, 0.2242]], "relaxed_in": "r²SCAN", "starting_structure": "a calculated one from the Open Quantum Materials Database"}, "ground_state": {"method": "r²SCAN", "program": "dft", "energy_above_hull_meV_per_atom": 40, "band_gap_eV": 0.26, "magnetic_order": "antiferromagnetic"}, "notes_on_the_results": {"notes": ["HSE06 can hold up moments and open a false gap in a compound of a 4d or 5d metal that is really a metal, as many ruthenates and molybdates are."]}, "run_times": {"this_property": ["HSE06 single point with band energies, 3 runs (22 atoms, 30 k-points, spin-polarised): from 1.7 min (bands at 6 k-points) to 2.2 min (bands at 14 k-points) on 16 vCPUs (AMD EPYC), summing to 6.1 min.", "PBEsol+U single point, 2 runs (22 atoms, 12 k-points, spin-polarised): 12 to 13 s each on 4 vCPUs (AMD EPYC).", "PBEsol+U search for the lowest filling of the orbitals (22 atoms, 12 k-points, spin-polarised, light settings): 15 s on 4 vCPUs (AMD EPYC).", "HSE06 single point with band energies (22 atoms, 30 k-points, bands at 6 k-points, spin-polarised): 6.9 min on 16 vCPUs (AMD EPYC).", "Together these used 3.5 vCPU-hours."]}}